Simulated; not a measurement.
{"formula": "Mg5Se4S", "space_group": "Immm", "property": "point defect", "of": {"defect": "Mg vacancy", "site": ["Mg", "2a", 0, 0, 0]}, "method": {"name": "HSE06 supercell at one k-point, with the atoms held where r²SCAN left them after a search in PBEsol, and corrected for its size", "program": "VASP 6.6.1, with our DFT code for the band gap and the permittivities, and pydefect 0.10.1 for the correction", "known_error": "This sort of defect wasn't checked systematically, but donors' levels deeper than 0.1 eV were 0.3 eV from measured ones on average, and anion vacancies' 0.5 eV; it binds localised holes less deeply than our study in r²SCAN, by up to 2 eV in the widest gaps."}, "notes": ["VASP then ran HSE06 on six of the defect's structures and on the perfect cell, with the atoms held. Those are the states that were stable in r²SCAN or might become so, and the hybrid hasn't tested any other charge. The valence-band top is the perfect cell's highest level, moved by r²SCAN's step from its k-point to the true top, and the gap of 2.7 eV is HSE06's by our DFT code.", "At a charge of 0 or above, the vacancy's holes can bond the anions around it in many ways. So further starting structures brought those anions together, or moved one towards the empty site. The most promising new structures, if any, were also relaxed in r²SCAN, and count where it finds them clearly lower. A still lower one isn't ruled out.", "The remaining notes are on the crystal's structure and ground state.", "The gap in r²SCAN is typically 20 to 30% too narrow, by our tests."], "caution": "Some of these results are doubtful; see the notes after them.", "structure": {"cell": {"a": 3.83, "b": 5.422, "c": 19.167}, "sites": [["Mg", "2a", 0, 0, 0], ["Mg", "4i", 0, 0, 0.2016], ["Mg", "4i", 0, 0, 0.4055], ["Se", "4j", 0.5, 0, 0.0991], ["Se", "4j", 0.5, 0, 0.302], ["S", "2d", 0.5, 0, 0.5]], "relaxed_in": "r²SCAN", "starting_structure": "a calculated one from the Alexandria database"}, "values": {"host_band_gap_eV": 2.69, "stable_charges": null, "transition_levels": [{"charges": "+2/0", "above_valence_band_eV": null, "below_conduction_band_eV": null}, {"charges": "0/-2", "above_valence_band_eV": null, "below_conduction_band_eV": null}]}, "ground_state": {"method": "r²SCAN", "program": "our DFT code", "energy_above_hull_meV_per_atom": 17, "magnetic_order": "none"}, "notes_on_the_results": {"notes": ["Charges from +4 to −2 were calculated, in a supercell of 60 atoms whose images lie 11.5 Å apart. There, at one mean-value k-point, away from Γ, VASP relaxed 33 defect structures with PBEsol, and then, with r²SCAN, the best at each charge that the defect held. A relaxation stops, often at its first step in the second functional, once it is predicted to gain under 4 meV more in the first or 8 meV in the second, and that gain is counted. One that runs out of steps may have up to 50 meV left. The size correction (after Kumagai and Oba) uses a static permittivity of 16.7 to 18.6 by axis. Of three sites it is on the one that is lowest at a charge of −2, by 0.04 and 0.06 eV in PBEsol. Its other charges were started only there, and on another site its levels may differ.", "As the Fermi level rises through the gap, the defect's charge seems to go from +2 to 0, then −2. (+2/0) isn't settled, and came out 0.34 eV above the valence-band top and 2.35 eV below the conduction-band bottom. It takes more than one electron at once (negative U), and there the charge +1 lies 0.74 eV higher. (0/−2) isn't settled: at a charge of −1, the study in r²SCAN, with self-interaction taken out, traps its hole, and the hybrid binds it less than that study does, and by under 0.6 eV if at all, on a structure from that study. Whatever that state's energy, the charges 0 and −2 cross 0.43 eV above the valence-band top and 2.26 eV below the conduction-band bottom. The charge of 0 may not be stable at all, since the state at a charge of −1 may lie lower.", "Counting from the valence-band top, the study from r²SCAN's energies, in the same gap, has (+2/−1) at 0.33 eV; (−1/−2) at 0.52 eV. That study's energy at a charge of −1 isn't plain r²SCAN's, whose self-interaction tends to spread a carrier. The trapped hole's energy is taken from its orbital, as calculated in the same structure without that carrier.", "At a charge of −2, its 4 nearest Se (at first 2.70 Å away) move about 0.05 Å outwards, and its 2 nearest S (at first 2.71 Å away) move about 0.2 Å outwards. At a charge of 0, its 4 nearest Se (at first 2.70 Å away) move by up to 0.1 Å outwards and 0.6 Å inwards, and its 2 nearest S (at first 2.71 Å away) move about 0.25 Å outwards, and two Se have formed a bond of 2.43 Å. At a charge of +2, one Se atom nearby moves 2.2 Å, into the empty site, and then has 1 S at 2.35 Å and 2 Se at 2.59 to 2.76 Å.", "With self-interaction taken out, the study in r²SCAN traps a hole 0.52 eV from the valence-band top, at a charge of −1. Methods can differ by half an eV or more on such a carrier, even on one structure.", "These further numbers aren't settled. A state at a charge of −1 isn't counted, since a carrier is bound less than in r²SCAN with its self-interaction taken out. If it is counted, then by HSE06's own states, at +4, +2, +1, 0, −1 and −2, the metastable (−1/−2) lies 0.16 eV above the valence-band top. The energy of so spread a hole depends on the cell. At its one k-point, the perfect crystal's highest filled level lies 0.20 eV below the valence-band top, and the hole gains up to 0.11 eV by exchange with itself.", "At a charge of +2 it has in effect become Se on Mg's site beside a vacancy of Se. No barrier to that change was calculated, so a plain vacancy may persist, with other levels. Only the nearest neighbours are listed, so longer bonds may be left out.", "HSE06 often makes so wide a gap too narrow, by a few tenths of an eV or, in the widest, by over 2 eV, so levels may lie further from one edge or both than is given, and one just inside the true gap may be missed."]}, "run_times": {"this_property": ["Our DFT code, r²SCAN single point (10 atoms, 48 k-points): 8 s on 4 vCPUs (AMD EPYC).", "Our DFT code, HSE06 single point with band energies (10 atoms, 64 k-points, bands at 1 k-point): 61 s on 16 vCPUs (AMD EPYC).", "Our DFT code, r²SCAN single point with band energies (10 atoms, 144 k-points, bands at 4 k-points): 11 s on 4 vCPUs (AMD EPYC).", "Our DFT code, r²SCAN DFPT Γ-point phonons, permittivity and Born charges with their ground state (10 atoms, 80 k-points, further k-points of its own for the field's response): 34 s on 16 vCPUs (AMD EPYC).", "pydefect, finite-size charge corrections, 43 runs: 2 to 3 s each on 4 vCPUs, summing to 97 s.", "Its runs, timed or not, include those on the perfect crystal, and the semilocal search for the defect's structures."]}}